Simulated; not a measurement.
{"formula": "Nb2MoB2", "space_group": "P4/mbm", "property": "Bader charges", "method": {"name": "r²SCAN, with Bader's analysis of the density", "program": "our DFT code", "known_error": "In our tests on over 100 crystals, our DFT code's and VASP's mean charges of an element differed by 0.01 e in the median, and by about 0.3 e at most, in perchlorates, where our DFT code's match a calculation with all the electrons."}, "notes": ["A Bader charge is not an oxidation state: in a salt it's usually smaller, and in an alloy it also counts how the atoms share the space.", "Our own script averages the atoms' charges, and gives any maximum of the density on a bond between two like atoms of a non-metal or metalloid to those atoms.", "Electrons between the atoms, as in an electride, count as an atom's unless the density has a maximum there."], "structure": {"cell": {"a": 6.105, "c": 3.279}, "sites": [["Nb", "4g", 0.179, 0.679, 0], ["Mo", "2b", 0, 0, 0.5], ["B", "4h", 0.3918, 0.8918, 0.5]], "relaxed_in": "r²SCAN", "starting_structure": "a calculated one from the Materials Project"}, "values": {"mean_charges_e": {"Nb": 1.23, "Mo": 0.02, "B": -1.24}, "mean_basin_volumes_Å3": {"Nb": 12.4, "Mo": 15.2, "B": 10.6}}, "ground_state": {"method": "r²SCAN", "program": "our DFT code", "energy_above_hull_meV_per_atom": 0, "magnetic_order": "none"}, "run_times": {"this_property": ["Our DFT code, r²SCAN single point with Bader charges (10 atoms, 704 k-points): 22 s on 4 vCPUs (AMD EPYC)."]}}